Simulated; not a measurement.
{"material": "amorphous SiO₂/largely crystalline HfO₂ with an oxide layer of 50% Nb and 50% Sc", "family": "dipole layers between amorphous silica and largely crystalline hafnia", "design": {"dopant": "Sc", "codopant": "Nb", "share": 50}, "added_cations_1e14_per_cm2": {"Nb": 3.63, "Sc": 3.63}, "method": "Learned potentials made this structure. NEP89 quenched the two films, and PET-MAD relaxed them, and then, with every mass set to 25 u, melted the middle of the stack at 5000 K, held it at 3200 K for 4.5 ps, cooled it to 1400 K in 9 ps and then to 100 K, and relaxed it. r²SCAN at 500 eV (PAW, Γ point, dipole correction) then relaxed it for up to 12 steps, towards 0.12 eV/Å. Atoms tagged 0 stayed where the potentials put them, and those tagged 2 moved as one body. The undoped stacks' and crystalline oxides' values were calculated beforehand in the DFT code, with the same PAW files. A threshold shift is the vacuum step of a blank, which is the same stack with a layer of HfO₂, less this stack's.", "check_against_measurements": "This method missed its check: for six elements, differences between mean shifts were 0.32 V off, where 0.25 was allowed and predicting no change gives 0.44. That supports a large change's direction, and not its size. The other quantities are unchecked. No measured shift was compared for Nb. Measured with Sc alone, in other stacks: −0.05 V for a whole film of its oxide, with fixed charge taken out (Adachi et al., ECS Transactions 11(4), 157, 2007).", "limits": "There is no silicon channel, gate metal or fixed charge, and the layer was put at the interface by hand. The potentials have no explicit long-range electrostatics. PET-MAD's energies favour large dipoles more than r²SCAN's do, so it probably exaggerates differences between layers. The slab's free faces can set its gap. The melt's height is fixed by an assumed volume for each oxide, which the added thickness mostly repeats.", "note": "This is one small glass. Its step scatters from glass to glass by 0.6 to 1.2 V, depending on the layer, so only the mean of many is a prediction. A state's shares are as the DFT code divides it among the atoms, and another division would give other shares.", "zero_of_the_shifts": "The blank only adds HfO₂ to HfO₂, which should shift nothing, yet its vacuum step lies 0.26 ± 0.05 V from that of the stack with no layer, for an unknown cause. So the zero of these shifts is unsure by about that much, and those from the blank were mostly more negative than the measured ones. This layer's mean shift is negative from the blank and positive from the stack with no layer, so the calculation doesn't show which way it moves a threshold.", "threshold_shift_of_all_cells_V": {"mean": -0.1, "standard_error": 0.065, "cells": 128, "mean_from_the_stack_with_no_layer": 0.164}, "r2SCAN": {"vacuum_step_hafnia_less_silica_eV": -0.958, "slab_gap_eV": 2.837, "highest_filled_state_shares": {"O": 0.95, "Si": 0.0, "Hf": 0.05, "Nb": 0.0, "Sc": 0.0}, "lowest_empty_state_shares": {"O": 0.3, "Si": 0.01, "Hf": 0.02, "Nb": 0.66, "Sc": 0.01}, "threshold_shift_V": -0.332, "largest_force_left_eV_per_angstrom": 0.095, "dopants": {"Nb": {"effective_coordination_number": 5.06, "oxygen_bond_angstrom": 1.947, "share_of_its_oxygens_on_Si": 0.19, "share_of_its_oxygens_on_Hf": 0.67}, "Sc": {"effective_coordination_number": 4.15, "oxygen_bond_angstrom": 2.028, "share_of_its_oxygens_on_Si": 0.35, "share_of_its_oxygens_on_Hf": 0.53}}, "Si_O_Si_bridges": 42, "oxygens_on_one_Si": 12, "O_O_bonds": 0}, "structure_from_the_learned_potentials": {"cell_angstrom": [10.5, 10.5, 29.0], "elements": "O O O Si O Si Si Si Si O O O Si O O Si O O Si O Si O O Si O Si O Si O Si O O O O O Si O O Si O Si O O O O O O Si O O O O O O O Si O Si Si Si Si O Si O O O O O Si O O O O Hf O Hf Hf O O O O O O O O O Hf Hf O O O Hf O Hf O O O O Hf O Hf O O O Hf O Hf Hf O O O O Hf Hf Hf O Hf Hf O Hf O O O Hf Hf Hf O O O Hf O Hf O O O O O O O O Hf O O O Nb O O O Sc O Sc O O O O O O Nb O Sc O O Nb O O O Sc Nb", "tags": "101001111001011111000011000010001111110101010010000100011110101101010100221221221222211121211122222122112111212212211112111122121221112121111222111111111111111111111111", "positions_angstrom": [[2.99, 5.469, 9.859], [8.64, 5.703, 7.446], [1.983, 9.702, 9.011], [5.654, 4.928, 6.636], [6.681, 10.021, 8.746], [5.99, 0.967, 9.022], [10.362, 3.361, 11.238], [2.707, 6.282, 11.225], [1.681, 4.853, 9.117], [6.353, 4.644, 8.083], [8.553, 8.902, 7.328], [8.039, 0.974, 11.976], [1.719, 0.686, 8.427], [5.304, 7.604, 14.205], [7.384, 6.139, 11.721], [8.488, 1.141, 10.426], [4.646, 1.023, 9.981], [9.696, 2.188, 10.374], [2.967, 1.622, 5.858], [2.766, 3.223, 5.547], [8.082, 9.222, 8.825], [2.188, 3.916, 7.916], [8.079, 7.947, 9.852], [3.353, 1.684, 10.735], [8.873, 7.211, 5.299], [7.969, 4.474, 8.293], [9.904, 9.843, 5.287], [2.728, 4.519, 6.5], [9.366, 4.366, 12.032], [0.227, 0.651, 5.828], [0.451, 7.987, 6.668], [4.494, 1.259, 5.364], [6.896, 3.497, 11.983], [9.005, 10.328, 9.633], [8.226, 4.531, 9.842], [2.717, 8.322, 9.314], [1.996, 1.514, 9.824], [6.249, 8.45, 11.593], [8.563, 2.838, 5.905], [3.133, 1.397, 12.377], [8.208, 5.837, 5.875], [7.174, 1.8, 9.729], [2.876, 1.287, 7.452], [3.416, 3.295, 11.043], [8.455, 3.114, 7.519], [5.592, 3.574, 5.771], [2.078, 5.267, 12.339], [9.53, 8.482, 6.114], [0.432, 0.506, 7.443], [6.58, 5.996, 5.828], [1.726, 0.815, 5.166], [1.945, 7.596, 10.616], [4.114, 5.325, 6.762], [0.811, 6.047, 8.455], [7.326, 1.817, 5.49], [7.697, 7.735, 11.455], [3.984, 9.398, 12.469], [5.668, 0.724, 16.764], [4.668, 8.347, 11.51], [1.43, 6.865, 7.203], [7.183, 2.102, 12.858], [1.761, 5.754, 6.052], [7.886, 4.648, 11.423], [0.749, 4.146, 10.177], [8.563, 4.352, 5.219], [4.081, 6.798, 12.014], [5.712, 1.647, 7.603], [4.222, 8.443, 9.933], [5.797, 2.002, 6.032], [8.678, 8.285, 12.596], [2.737, 7.598, 7.833], [9.898, 2.016, 5.524], [8.251, 3.078, 22.021], [9.725, 10.077, 23.406], [4.029, 6.214, 18.93], [9.727, 3.077, 23.406], [1.888, 8.327, 22.302], [4.972, 0.27, 18.145], [0.521, 4.825, 23.773], [3.001, 6.577, 22.018], [0.997, 1.266, 16.926], [5.722, 6.579, 21.824], [8.58, 1.329, 23.834], [3.329, 4.827, 23.832], [8.249, 6.58, 22.022], [4.707, 1.922, 16.076], [5.33, 3.806, 16.769], [1.161, 9.822, 16.138], [0.52, 8.328, 23.776], [9.812, 8.385, 19.757], [5.721, 10.078, 21.825], [6.087, 10.062, 19.652], [5.18, 3.332, 18.605], [0.472, 6.608, 19.698], [0.474, 3.077, 21.818], [5.769, 1.327, 23.781], [3.003, 3.078, 22.017], [8.58, 8.33, 23.834], [4.475, 3.076, 23.408], [3.269, 4.001, 16.699], [7.138, 1.329, 22.31], [3.328, 1.328, 23.831], [1.814, 8.209, 20.159], [1.61, 1.296, 20.137], [7.14, 4.828, 22.308], [7.305, 4.276, 17.43], [5.764, 6.683, 19.715], [0.608, 10.008, 19.493], [0.472, 10.076, 21.819], [6.864, 5.019, 20.204], [0.472, 6.578, 21.819], [8.581, 4.83, 23.833], [8.967, 0.79, 17.262], [7.136, 8.329, 22.311], [1.89, 4.826, 22.302], [1.623, 6.742, 17.99], [5.978, 7.953, 16.051], [2.574, 2.121, 16.185], [6.592, 7.189, 17.905], [4.472, 10.077, 23.409], [7.57, 9.934, 18.213], [9.741, 0.285, 15.211], [1.283, 4.79, 20.219], [8.476, 8.104, 18.2], [1.889, 1.328, 22.302], [9.725, 6.578, 23.405], [2.024, 9.516, 18.007], [5.769, 4.827, 23.778], [9.331, 2.675, 16.437], [4.472, 6.576, 23.408], [5.724, 3.077, 21.824], [6.975, 3.224, 19.394], [5.36, 5.652, 15.769], [8.23, 2.534, 14.004], [3.327, 8.327, 23.83], [7.105, 8.278, 20.153], [0.52, 1.328, 23.773], [6.931, 1.344, 20.175], [2.696, 6.324, 15.04], [9.82, 1.084, 19.064], [0.459, 2.932, 19.667], [3.0, 10.078, 22.018], [8.249, 10.078, 22.021], [5.768, 8.327, 23.783], [2.604, 3.422, 12.787], [10.174, 5.261, 15.95], [4.094, 8.118, 16.897], [4.117, 4.141, 13.716], [4.323, 0.256, 13.778], [5.824, 1.437, 13.353], [10.019, 2.251, 14.559], [1.737, 2.972, 14.64], [10.012, 9.478, 17.498], [2.739, 0.298, 15.19], [9.044, 3.523, 19.21], [8.023, 8.156, 15.986], [0.713, 2.748, 12.475], [4.248, 6.032, 14.241], [4.585, 8.562, 19.709], [1.642, 5.313, 16.582], [5.737, 10.005, 15.679], [0.713, 3.909, 17.858], [9.278, 4.407, 17.318], [7.021, 1.599, 17.024], [0.518, 8.419, 14.955], [9.377, 6.192, 18.439], [9.217, 8.796, 14.44], [3.22, 7.925, 18.498]]}, "structure_after_r2SCAN": {"cell_angstrom": [10.5, 10.5, 29.0], "elements": "O O O Si O Si Si Si Si O O O Si O O Si O O Si O Si O O Si O Si O Si O Si O O O O O Si O O Si O Si O O O O O O Si O O O O O O O Si O Si Si Si Si O Si O O O O O Si O O O O Hf O Hf Hf O O O O O O O O O Hf Hf O O O Hf O Hf O O O O Hf O Hf O O O Hf O Hf Hf O O O O Hf Hf Hf O Hf Hf O Hf O O O Hf Hf Hf O O O Hf O Hf O O O O O O O O Hf O O O Nb O O O Sc O Sc O O O O O O Nb O Sc O O Nb O O O Sc Nb", "tags": "101001111001011111000011000010001111110101010010000100011110101101010100221221221222211121211122222122112111212212211112111122121221112121111222111111111111111111111111", "positions_angstrom": [[3.046, 5.527, 9.8], [8.64, 5.703, 7.446], [1.976, 9.698, 8.991], [5.654, 4.928, 6.636], [6.681, 10.021, 8.746], [6.025, 0.98, 9.014], [10.457, 3.398, 11.258], [2.818, 6.321, 11.188], [1.723, 4.878, 9.11], [6.353, 4.644, 8.083], [8.553, 8.902, 7.328], [8.034, 0.904, 11.923], [1.719, 0.686, 8.427], [5.721, 7.725, 13.976], [7.436, 6.171, 11.72], [8.522, 1.153, 10.402], [4.686, 1.021, 9.961], [9.724, 2.21, 10.463], [2.967, 1.622, 5.858], [2.766, 3.223, 5.547], [8.082, 9.222, 8.825], [2.188, 3.916, 7.916], [8.154, 7.915, 9.788], [3.4, 1.707, 10.685], [8.873, 7.211, 5.299], [7.969, 4.474, 8.293], [9.904, 9.843, 5.287], [2.728, 4.519, 6.5], [9.494, 4.473, 12.004], [0.227, 0.651, 5.828], [0.451, 7.987, 6.668], [4.494, 1.259, 5.364], [7.065, 3.518, 11.975], [9.024, 10.339, 9.604], [8.284, 4.561, 9.827], [2.751, 8.345, 9.292], [2.007, 1.491, 9.834], [6.363, 8.521, 11.454], [8.563, 2.838, 5.905], [3.292, 1.47, 12.336], [8.208, 5.837, 5.875], [7.222, 1.823, 9.688], [2.876, 1.287, 7.452], [3.47, 3.323, 10.902], [8.455, 3.114, 7.519], [5.592, 3.574, 5.771], [2.21, 5.301, 12.287], [9.53, 8.482, 6.114], [0.432, 0.506, 7.443], [6.58, 5.996, 5.828], [1.726, 0.815, 5.166], [2.032, 7.637, 10.624], [4.114, 5.325, 6.762], [0.811, 6.047, 8.455], [7.326, 1.817, 5.49], [7.789, 7.751, 11.393], [4.108, 9.448, 12.373], [6.103, 0.803, 16.583], [4.779, 8.412, 11.393], [1.43, 6.865, 7.203], [7.364, 2.126, 12.829], [1.761, 5.754, 6.052], [8.003, 4.7, 11.41], [0.816, 4.14, 10.157], [8.563, 4.352, 5.219], [4.244, 6.849, 11.887], [5.712, 1.647, 7.603], [4.278, 8.505, 9.835], [5.797, 2.002, 6.032], [8.83, 8.309, 12.463], [2.737, 7.598, 7.833], [9.898, 2.016, 5.524], [8.816, 3.156, 21.746], [10.29, 10.155, 23.131], [4.549, 6.271, 18.673], [10.292, 3.156, 23.131], [2.453, 8.405, 22.028], [5.442, 0.321, 17.974], [1.086, 4.904, 23.499], [3.566, 6.655, 21.743], [1.384, 1.246, 16.872], [6.287, 6.657, 21.549], [9.145, 1.407, 23.56], [3.894, 4.906, 23.557], [8.814, 6.659, 21.747], [5.066, 1.976, 16.002], [5.819, 3.865, 16.518], [1.584, 9.865, 15.917], [1.085, 8.406, 23.502], [10.348, 8.45, 19.515], [6.286, 10.156, 21.55], [6.614, 10.124, 19.411], [5.704, 3.509, 18.378], [1.003, 6.688, 19.439], [1.04, 3.155, 21.543], [6.334, 1.405, 23.506], [3.568, 3.156, 21.743], [9.146, 8.408, 23.56], [5.04, 3.154, 23.133], [3.793, 4.132, 16.437], [7.703, 1.407, 22.035], [3.893, 1.406, 23.556], [2.361, 8.286, 19.9], [2.157, 1.372, 19.842], [7.705, 4.906, 22.033], [7.834, 4.372, 17.129], [6.291, 6.727, 19.448], [1.128, 10.093, 19.23], [1.037, 10.154, 21.544], [7.444, 5.094, 19.932], [1.038, 6.656, 21.544], [9.146, 4.908, 23.559], [9.455, 0.856, 17.089], [7.701, 8.407, 22.036], [2.455, 4.904, 22.028], [2.144, 6.808, 17.744], [6.479, 8.023, 15.809], [2.923, 2.249, 16.171], [7.109, 7.232, 17.646], [5.037, 10.155, 23.134], [8.049, 9.994, 17.942], [10.203, 0.337, 15.007], [1.801, 4.859, 19.927], [8.983, 8.163, 17.988], [2.454, 1.406, 22.027], [10.29, 6.656, 23.131], [2.516, 9.526, 17.741], [6.335, 4.905, 23.504], [9.809, 2.725, 16.232], [5.038, 6.654, 23.134], [6.289, 3.155, 21.549], [7.497, 3.293, 19.134], [5.898, 5.704, 15.478], [8.524, 2.493, 13.879], [3.892, 8.406, 23.555], [7.66, 8.329, 19.874], [1.085, 1.406, 23.499], [7.459, 1.416, 19.905], [3.187, 6.451, 14.847], [10.263, 1.13, 18.913], [0.995, 2.997, 19.391], [3.565, 10.156, 21.744], [8.814, 10.157, 21.747], [6.333, 8.406, 23.508], [2.859, 3.493, 12.734], [10.679, 5.308, 15.71], [4.623, 8.194, 16.666], [4.428, 4.247, 13.448], [4.592, 0.274, 13.697], [5.981, 1.587, 13.386], [10.373, 2.288, 14.341], [2.093, 3.045, 14.576], [10.484, 9.541, 17.29], [3.106, 0.456, 15.087], [9.586, 3.6, 18.925], [8.513, 8.253, 15.751], [0.862, 2.813, 12.461], [4.715, 6.131, 14.026], [5.134, 8.595, 19.483], [2.15, 5.391, 16.341], [6.176, 10.092, 15.489], [1.341, 3.86, 17.538], [9.766, 4.468, 17.065], [7.455, 1.703, 16.836], [0.953, 8.482, 14.7], [9.918, 6.251, 18.18], [9.646, 8.876, 14.202], [3.754, 7.991, 18.272]]}, "run_times": ["melt and quench of 2 cells with the learned potential PET-MAD, 64 runs (168 atoms): 2,104 to 5,550 s each on 4 vCPUs (AMD EPYC, Intel Xeon).", "r²SCAN relaxation, 128 runs (168 atoms): 101 to 1,248 s each on 16 vCPUs (AMD EPYC, Intel Xeon).", "HSE06 single point, 4 runs (168 atoms): 422 to 907 s each on 16 vCPUs (AMD EPYC, Intel Xeon)."]}